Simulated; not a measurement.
{"formula": "ZrPd9Te2", "space_group": "P4/mmm", "property": "electric field gradients and quadrupole couplings", "method": {"name": "r²SCAN", "program": "our DFT code", "known_error": "In our tests on 74 crystals, 83 quadrupole couplings of various elements lay typically 10% from the measured ones, and within 25% four times in five, though small ones can be far off."}, "notes": ["The gradients are for atoms at rest. Vzz is the tensor's principal value of largest size. A coupling is the size of eQVzz/h, for the isotope's tabulated quadrupole moment Q (Stone, IAEA, INDC(NDS)-0833, 2021). A site's number counts its element's sites in the structure's order.", "Spin–orbit coupling is left out, which can move the gradients at and beside Te. In our tests it moved some heavy elements' by next to nothing, and Bi's in Bi₂Se₃ by over half."], "caution": "Some of these results are doubtful; see the notes after them.", "structure": {"cell": {"a": 4.007, "c": 12.439}, "sites": [["Zr", "1a", 0, 0, 0], ["Pd", "1c", 0.5, 0.5, 0], ["Pd", "2e", 0, 0.5, 0.5], ["Pd", "2h", 0.5, 0.5, 0.3219], ["Pd", "4i", 0, 0.5, 0.1564], ["Te", "2g", 0, 0, 0.3405]], "relaxed_in": "r²SCAN", "starting_structure": "a calculated one from the Alexandria database"}, "values": {"sites": {"Zr": {"Vzz_1e21_V_per_m2": 1.01, "asymmetry": 0.0, "isotope": "91Zr", "quadrupole_coupling_size_MHz": 4.29, "highest_NQR_line_MHz": 1.29}, "Pd1": {"Vzz_1e21_V_per_m2": -10.6, "asymmetry": 0.0, "Vzz_axis": "along c", "isotope": "105Pd", "quadrupole_coupling_size_MHz": 169, "highest_NQR_line_MHz": 50.7}, "Pd2": {"Vzz_1e21_V_per_m2": -9.43, "asymmetry": 0.27, "Vzz_axis": "at right angles to c", "isotope": "105Pd", "quadrupole_coupling_size_MHz": 151, "highest_NQR_line_MHz": 44.5}, "Pd3": {"Vzz_1e21_V_per_m2": -8.7, "asymmetry": 0.0, "Vzz_axis": "along c", "isotope": "105Pd", "quadrupole_coupling_size_MHz": 139, "highest_NQR_line_MHz": 41.6}, "Pd4": {"Vzz_1e21_V_per_m2": -9.81, "asymmetry": 0.17, "Vzz_axis": "at right angles to c", "isotope": "105Pd", "quadrupole_coupling_size_MHz": 156, "highest_NQR_line_MHz": 46.7}, "Te": {"Vzz_1e21_V_per_m2": 1.47, "asymmetry": 0.0}}}, "ground_state": {"method": "r²SCAN", "program": "our DFT code", "energy_above_hull_meV_per_atom": 79, "magnetic_order": "none"}, "notes_on_the_results": {"notes": ["By Löwdin's projections, Pd1's d orbitals hold 9.30 electrons, and dxy + dx²−y² − (dxz + dyz)/2 − dz² is −0.07, with z along the axis of Vzz; Pd2's d orbitals hold 9.42 electrons, and dxy + dx²−y² − (dxz + dyz)/2 − dz² is −0.16, with z along the axis of Vzz; Pd4's d orbitals hold 9.36 electrons, and dxy + dx²−y² − (dxz + dyz)/2 − dz² is −0.04, with z along the axis of Vzz. These counts move charge from anions to cations, so they compare only between sites with like neighbours, and to about 0.03 electron. A positive imbalance makes Vzz more positive, but uneven p orbitals, which aren't counted, often outweigh it.", "The gradient at Pd1, Pd2, Pd3 and Pd4 is what is left of large parts that cancel. In our repeats of gradients over 0.3 × 10²¹ V/m² that passed our other checks, our DFT code's and VASP's sizes differed by over a quarter at 3 of 36 sites of Pd and 12 of 55 of Pt.", "At Zr and Te, a coarser mesh of k-points may change the gradient by up to a quarter, or by 0.04 × 10²¹ V/m² where it is small."]}, "run_times": {"this_property": ["Our DFT code, r²SCAN single point with electric field gradients (12 atoms, 968 k-points): 22 s on 16 vCPUs (Intel Xeon).", "Our DFT code, r²SCAN single point with electric field gradients (12 atoms, 432 k-points): 47 s on 4 vCPUs (Intel Xeon).", "Our DFT code, r²SCAN single point (12 atoms, 432 k-points): 61 s on 4 vCPUs (Intel Xeon).", "Together these used 13 vCPU-minutes."]}}